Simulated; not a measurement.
{"formula": "BN", "space_group": "P6_3/mmc", "property": "a dopant's or impurity's charge states, levels and formation energy", "of": {"defect": "C on B's site"}, "series": ["Guests on B's site in BN (P6_3/mmc)", "C on B's site in different crystals"], "results": {"r²SCAN+rVV10": {"method": {"name": "r²SCAN+rVV10 supercell at one k-point, searched from several starting structures in PBEsol, corrected for its size, and set against HSE06's band edges, with the energies of the states that are stable or nearly so from a larger supercell of 200 atoms", "program": "VASP 6.6.1 for the supercells and the alignment of the band edges, and our DFT code for the host's permittivities, gap in HSE06 and competing phases, with our own scripts for the search, the relaxations and the size correction", "known_error": "As it's run here, 16 levels of single donors were 0.12 eV from measured ones on average, or 39% of their mean depth. It gave no value for 4 more, which may be the harder ones. The tests of the method as it's run here weren't blind: the calculation, and our rules for which values count, were refined after results on those cases had been seen, though nothing was fitted to them. With earlier builds and no larger supercell, a blind test missed our pass mark on 20 donors, whose depths were 0.15 eV from measured ones on average (75% of the mean depth). Formation energies were checked only for 8 interstitial 3d metals in Si, and were 0.43 eV (16%) from measured ones on average, and mostly too low.", "formation_energies": "They are VASP's, all lowered by 0.02 eV, which is our DFT code's difference from it on single points at a charge of +1, each with its own elements. That is because VASP's PAW files here are lighter."}, "values": {"host_band_gap_in_HSE06_eV": 5.51, "stable_charges": [1, 0, -1], "transition_levels": [{"charges": "+1/0", "above_valence_band_eV": 3.47, "below_conduction_band_eV": 2.05}, {"charges": "0/-1", "above_valence_band_eV": 5.31, "below_conduction_band_eV": 0.21}], "formation_energy_with_fermi_level_at_valence_band_top_eV": {"+1": -0.81, "0": 2.66, "-1": 7.96}, "formation_energy_with_fermi_level_in_mid_gap_eV": 1.95, "growth_for_these_energies": {"favours_the_defect": "most", "chemical_potentials_from_elements_at_0_K_eV": {"C": 0.0, "B": -1.77}, "in_equilibrium_with": ["elemental C", "N₂ gas at 1000 K and 1 bar"]}, "unpaired_electrons": {"+1": 0, "0": 1, "-1": 0}}, "bader_charges": {"method": "Bader's partition of r²SCAN+rVV10's density in our DFT code, on VASP's structures and spins, in units of e. They are usually much smaller than formal charges.", "by_the_cell's_charge": {"+1": {"guest": 1.5, "atom_that_it_replaces": 2.31, "nearest_neighbours": [{"element": "N", "count": 3, "mean_charge": -1.81, "in_the_perfect_crystal": -2.31}]}, "0": {"guest": 1.26, "atom_that_it_replaces": 2.31, "nearest_neighbours": [{"element": "N", "count": 3, "mean_charge": -1.92, "in_the_perfect_crystal": -2.31}]}, "−1": {"guest": 0.72, "atom_that_it_replaces": 2.31, "nearest_neighbours": [{"element": "N", "count": 3, "mean_charge": -1.95, "in_the_perfect_crystal": -2.31}]}}}, "second_code": {"method": "Our DFT code repeated the stable states in r²SCAN+rVV10 as single points on VASP's structures and spins, with its own PAW files and its own energies of the elements. It then searched each for a lower electronic state, with the spin free and the atoms held. The structures, the band edges, any change in a larger supercell and any hydrogen-like estimate are taken from the first calculation, so those aren't checked.", "levels_above_valence_band": {"(+1/0)": {"VASP_eV": 3.47, "dft_eV": 3.49, "difference_as_percent_of_the_gap": 0.4}, "(0/−1)": {"VASP_eV": 5.31, "dft_eV": 5.31, "difference_as_percent_of_the_gap": 0.1}}, "formation_energy_from_the_elements_in_mid_gap": {"VASP_eV": 3.74, "dft_eV": 3.72, "difference_as_percent": -0.5}, "search_by_charge": {"+1": "It found no state more than 0.05 eV lower.", "0": "It found no state more than 0.05 eV lower.", "−1": "It found no state more than 0.05 eV lower."}}, "g0w0": {"method": "Our DFT code ran G₀W₀ from r²SCAN, without spin–orbit coupling, on the host's own cell, with a k-mesh of 6×6×2, and on the defect's closed shells, with the supercell's 96 sites and one k-point. A closed shell's quasiparticle gives the level with the atoms held, and our own code corrects that for the cell's size, taking its charge as a point. VASP's energy of the relaxation that follows is added where an electron leaves, and subtracted where one arrives. A level that takes several electrons at once is the mean of its steps. These levels weren't converged in the cell's size or checked against measurements, and a d or f level can depend strongly on the functional from which G₀W₀ starts.", "host's_gap_eV": 6.34, "levels": {"(+1/0)": {"r²SCAN+rVV10's_level_as_percent_of_HSE06's_gap": 63, "G₀W₀'s_level_above_its_valence_band_eV": 3.93, "as_percent_of_its_gap": 62, "steps": [{"from_charge": 1, "to_charge": 0, "G₀W₀'s_level_with_the_atoms_held_eV": 4.42, "r²SCAN+rVV10's_relaxation_energy_eV": 0.4, "change_in_a_larger_supercell_eV": -0.09}]}, "(0/−1)": {"r²SCAN+rVV10's_level_as_percent_of_HSE06's_gap": 96, "G₀W₀'s_level_above_its_valence_band_eV": 5.99, "as_percent_of_its_gap": 94, "steps": [{"from_charge": -1, "to_charge": 0, "G₀W₀'s_level_with_the_atoms_held_eV": 5.18, "r²SCAN+rVV10's_relaxation_energy_eV": 0.83, "change_in_a_larger_supercell_eV": -0.02}]}}}}, "HSE06": {"method": {"name": "HSE06 supercell at one k-point, with the atoms relaxed from where r²SCAN+rVV10 left them after a search in PBEsol, and corrected for its size, with r²SCAN+rVV10's changes of energy in a larger supercell of 200 atoms", "program": "Our DFT code, after the semilocal runs in VASP 6.6.1, with our own scripts for the search, the relaxations and the size correction", "known_error": "As it's run here, 19 levels of single donors were 0.10 eV from measured ones on average, or 32% of their mean depth. It gave no value for 1 more, which may be the harder ones. The tests of the method as it's run here weren't blind: the calculation, and our rules for which values count, were refined after results on those cases had been seen, though nothing was fitted to them. With an earlier build of VASP, no larger supercell and the atoms held, a blind test missed our pass mark on 20 donors, whose depths were 0.13 eV from measured ones on average (59% of the mean depth)."}, "values": {"host_band_gap_eV": 5.51, "stable_charges": [1, 0, -1], "transition_levels": [{"charges": "+1/0", "above_valence_band_eV": 3.51, "below_conduction_band_eV": 2.01}, {"charges": "0/-1", "above_valence_band_eV": 5.39, "below_conduction_band_eV": 0.12}], "capture_of_a_carrier": {"charge_before": 0, "captures": "hole", "zero_phonon_line_eV": 3.51, "relaxation_energy_eV": 0.43, "mean_phonon_energy_meV": 168, "huang_rhys_factor": 2.6, "classical_barrier_to_nonradiative_capture_eV": 5.48, "emission_peak_if_radiative_eV": 3.08, "emission_width_at_300_K_eV": 0.63}}}, "DD-RSH-CAM": {"method": {"name": "DD-RSH-CAM supercell at one k-point, with the atoms relaxed from where r²SCAN+rVV10 left them after a search in PBEsol, and corrected for its size, with r²SCAN+rVV10's changes of energy in a larger supercell of 200 atoms", "program": "Our DFT code, after the semilocal runs in VASP 6.6.1, with our own scripts for the search, the relaxations and the size correction", "known_error": "As it's run here, 20 levels of single donors were 0.15 eV from measured ones on average, or 50% of their mean depth, and mostly too deep. The tests of the method as it's run here weren't blind: the calculation, and our rules for which values count, were refined after results on those cases had been seen, though nothing was fitted to them. With an earlier build of VASP, no larger supercell and the atoms held, a blind test missed our pass mark on 17 donors, whose depths were 0.19 eV from measured ones on average (79% of the mean depth)."}, "values": {"host_band_gap_eV": 6.73, "stable_charges": [1, 0, -1], "transition_levels": [{"charges": "+1/0", "above_valence_band_eV": 4.25, "below_conduction_band_eV": 2.48}, {"charges": "0/-1", "above_valence_band_eV": 6.19, "below_conduction_band_eV": 0.54}], "capture_of_a_carrier": {"charge_before": 0, "captures": "hole", "zero_phonon_line_eV": 4.25, "relaxation_energy_eV": 0.48, "mean_phonon_energy_meV": 168, "huang_rhys_factor": 2.9, "classical_barrier_to_nonradiative_capture_eV": 7.32, "emission_peak_if_radiative_eV": 3.77, "emission_width_at_300_K_eV": 0.67}}}}, "formation_energy_from_the_elements_in_mid_gap": {"about": "The guest comes from its element at 0 K, and any atom that it replaces returns to its own, so no compound limits their chemical potentials. The Fermi level is in the middle of HSE06's gap, and each method has its own lowest charge there. The elements have r²SCAN's structures and magnetic orders in each method, but for weak moments and moves worth under 0.05 eV, and any change that r²SCAN found in a larger supercell is added in each. Unless it's noted otherwise, the r²SCAN and rev-vdW-DF2 values are VASP's, shifted by our DFT code's difference from it on single points in r²SCAN. The HSE06 value comes from the same code and supercells as its levels, with no dispersion forces. The rev-vdW-DF2 value comes from single points in VASP on r²SCAN's structures and spins, at each charge within 0.5 eV of the lowest in r²SCAN. HSE06's and rev-vdW-DF2's formation energies haven't been checked against measurements.", "r²SCAN+rVV10": {"program": "VASP, shifted towards our DFT code", "charge": 1, "energy_eV": 3.72}, "HSE06": {"program": "our DFT code", "charge": 1, "energy_eV": 3.72, "by_charge_with_fermi_level_at_valence_band_top_eV": {"+1": 0.96, "0": 4.47, "−1": 9.86}}, "rev-vdW-DF2": {"program": "VASP, shifted towards our DFT code", "charge": 1, "energy_eV": 3.56}, "agreement": {"on_the_sign": "they agree", "spread_eV": 0.16, "spread_as_percent_of_the_mean_size": 4}}, "explaining_quantities": {"about": "These are for the first supercell, and the charges that came out stable, except those whose energy is only an estimate. Each functional relaxes from the last one's structure, and stops once it's predicted to gain under 8 meV more (16 in r²SCAN, after its first step), so distances may be a few hundredths of an Å off its own minimum, or still the last one's. One k-point can split bonds that should be equal, by as much as 6% for a soft centre in a narrow gap, and so a splitting of that size doesn't show a real distortion. A guest's move off its site may be false too. Orbitals are Kohn–Sham ones at the supercell's one k-point, which misses the band edges, and count from that functional's own valence-band top with no correction for the cell's charge, so they aren't transition levels. The nearest atoms needn't all be bonded.", "host_band_edges_on_r²SCAN+rVV10's_structure_with_the_mean_potentials_aligned": {"r²SCAN+rVV10": {"valence_band_top_eV": 0.0, "conduction_band_bottom_eV": 4.76}, "HSE06": {"valence_band_top_eV": -0.55, "conduction_band_bottom_eV": 4.96}}, "host_static_permittivity_in_r²SCAN_principal_values": [3.2, 6.3, 6.3], "r²SCAN+rVV10": {"moments_and_shares": "within VASP's atomic spheres", "nearest_atoms_of_the_replaced_atom_Å": {"N": [1.44, 1.44, 1.44]}, "by_charge": {"+1": {"nearest_atoms_Å": {"N": [1.37, 1.37, 1.37]}, "guest_off_its_site_Å": 0.0, "largest_move_of_a_host_atom_Å": 0.08, "the_cell's_moment_μB": 0, "highest_filled_orbital": {"eV": -0.1, "percent_on_the_guest": 0}, "lowest_empty_orbital": {"eV": 3.44, "percent_on_the_guest": 47}}, "0": {"no_atom_moved_in_this_functional": true, "nearest_atoms_Å": {"N": [1.4, 1.4, 1.4]}, "guest_off_its_site_Å": 0.01, "largest_move_of_a_host_atom_Å": 0.05, "the_cell's_moment_μB": 1, "moment_on_the_guest_μB": 0.39, "highest_filled_orbital": {"eV": 3.45, "percent_on_the_guest": 47}, "lowest_empty_orbital": {"eV": 4.94, "percent_on_the_guest": 29}}, "-1": {"nearest_atoms_Å": {"N": [1.48, 1.49, 1.49]}, "guest_off_its_site_Å": 0.48, "largest_move_of_a_host_atom_Å": 0.27, "the_cell's_moment_μB": 0, "highest_filled_orbital": {"eV": 3.93, "percent_on_the_guest": 51}, "lowest_empty_orbital": {"eV": 5.16, "percent_on_the_guest": 0}}}}, "HSE06": {"moments_and_shares": "Hirshfeld's and Voronoi's, in our DFT code", "nearest_atoms_of_the_replaced_atom_Å": {"N": [1.44, 1.44, 1.44]}, "by_charge": {"+1": {"nearest_atoms_Å": {"N": [1.36, 1.37, 1.37]}, "guest_off_its_site_Å": 0.0, "largest_move_of_a_host_atom_Å": 0.08, "the_cell's_moment_μB": 0, "highest_filled_orbital": {"eV": -0.09, "percent_on_the_guest": 0}, "lowest_empty_orbital": {"eV": 4.3, "percent_on_the_guest": 35}}, "0": {"nearest_atoms_Å": {"N": [1.4, 1.4, 1.4]}, "guest_off_its_site_Å": 0.01, "largest_move_of_a_host_atom_Å": 0.04, "the_cell's_moment_μB": 1, "moment_on_the_guest_μB": 0.44, "highest_filled_orbital": {"eV": 3.62, "percent_on_the_guest": 38}, "lowest_empty_orbital": {"eV": 5.64, "percent_on_the_guest": 25}}, "-1": {"nearest_atoms_Å": {"N": [1.48, 1.48, 1.48]}, "guest_off_its_site_Å": 0.47, "largest_move_of_a_host_atom_Å": 0.24, "the_cell's_moment_μB": 0, "highest_filled_orbital": {"eV": 4.15, "percent_on_the_guest": 47}, "lowest_empty_orbital": {"eV": 5.92, "percent_on_the_guest": 0}}}}, "DD-RSH-CAM": {"moments_and_shares": "Hirshfeld's and Voronoi's, in our DFT code", "nearest_atoms_of_the_replaced_atom_Å": {"N": [1.44, 1.44, 1.44]}, "by_charge": {"+1": {"nearest_atoms_Å": {"N": [1.36, 1.36, 1.36]}, "guest_off_its_site_Å": 0.0, "largest_move_of_a_host_atom_Å": 0.08, "the_cell's_moment_μB": 0, "highest_filled_orbital": {"eV": -0.09, "percent_on_the_guest": 0}, "lowest_empty_orbital": {"eV": 5.59, "percent_on_the_guest": 34}}, "0": {"nearest_atoms_Å": {"N": [1.4, 1.4, 1.4]}, "guest_off_its_site_Å": 0.01, "largest_move_of_a_host_atom_Å": 0.04, "the_cell's_moment_μB": 1, "moment_on_the_guest_μB": 0.47, "highest_filled_orbital": {"eV": 3.78, "percent_on_the_guest": 38}, "lowest_empty_orbital": {"eV": 6.96, "percent_on_the_guest": 19}}, "-1": {"nearest_atoms_Å": {"N": [1.48, 1.49, 1.49]}, "guest_off_its_site_Å": 0.47, "largest_move_of_a_host_atom_Å": 0.23, "the_cell's_moment_μB": 0, "highest_filled_orbital": {"eV": 4.31, "percent_on_the_guest": 47}, "lowest_empty_orbital": {"eV": 7.16, "percent_on_the_guest": 0}}}}}, "structure": {"host": {"relaxed_in": "r²SCAN+rVV10", "relaxed_by": "our DFT code", "cell": {"a": 2.501, "c": 6.529}, "sites": [["B", "2c", "1/3", "2/3", 0.25], ["N", "2d", "1/3", "2/3", 0.75]], "starting_structure": "a measured one from the Crystallography Open Database"}, "defect_in_r²SCAN+rVV10": {"supercell_vectors_Å": [[3.751, -6.497, 6.529], [-7.502, 0.0, 6.529], [-5.001, -8.662, 0.0]], "the_16_nearest_atoms_from_the_guest_by_charge_Å": {"+1": [["N", 1.19, -0.68, 0.0], ["N", -1.19, -0.68, 0.0], ["N", -0.01, 1.37, 0.0], ["B", 1.23, -2.17, 0.0], ["B", -1.23, -2.17, 0.0], ["B", 2.49, 0.03, 0.0], ["B", 1.26, 2.16, 0.0], ["B", -2.5, 0.02, 0.0], ["B", -1.27, 2.16, 0.0], ["N", 2.49, 1.45, 0.0], ["N", 0.0, -2.89, 0.0], ["N", -2.5, 1.45, 0.0], ["N", 0.0, 0.0, 3.26], ["N", 0.0, 0.0, -3.26], ["B", 1.25, -0.72, 3.27], ["B", -1.25, -0.72, 3.27]], "0": [["N", -1.21, -0.7, -0.01], ["N", 1.21, -0.7, -0.01], ["N", 0.0, 1.4, -0.01], ["B", -2.48, 0.0, -0.01], ["B", -1.24, 2.15, -0.01], ["B", 2.48, 0.0, -0.01], ["B", 1.24, -2.16, -0.01], ["B", 1.25, 2.15, -0.01], ["B", -1.24, -2.16, -0.01], ["N", -2.5, 1.44, -0.01], ["N", 2.5, 1.44, -0.01], ["N", 0.0, -2.89, -0.01], ["N", 0.0, 0.0, 3.24], ["N", 0.0, 0.0, -3.26], ["B", 1.25, -0.72, 3.24], ["B", 0.0, 1.44, 3.24]], "-1": [["N", -1.22, -0.71, -0.46], ["N", 1.23, -0.71, -0.44], ["N", 0.0, 1.41, -0.47], ["B", -2.47, -0.01, -0.49], ["B", -1.22, 2.14, -0.49], ["B", 1.23, 2.14, -0.5], ["B", 2.48, -0.01, -0.48], ["B", 1.24, -2.14, -0.48], ["B", -1.24, -2.14, -0.5], ["N", -2.49, 1.44, -0.44], ["N", 2.5, 1.44, -0.45], ["N", 0.0, -2.89, -0.45], ["N", 0.01, -0.01, 3.05], ["B", 0.01, 1.42, 2.87], ["B", -1.23, -0.72, 2.88], ["B", 1.25, -0.72, 2.89]]}}}, "notes": {"on all the methods": ["Charges from +1 to −1 were calculated, in a supercell of 96 atoms whose images lie 9.9 Å apart. There, at one mean-value k-point, away from Γ, VASP relaxed 20 defect structures with PBEsol, and then, with r²SCAN+rVV10, the best at each charge that the defect held. A relaxation stops, often at its first step in the second functional, once it is predicted to gain under 4 meV more in the first or 8 meV in the second (16 after its first step), and that gain is counted. One that runs out of steps may have up to 50 meV left. The size correction (after Kumagai and Oba) uses a static permittivity of 3.2 to 6.3 by axis. Of the structures in PBEsol, 12 began from random distortions, at charges of +1, 0 and −1. Where PBEsol left other forms near the best there, the lowest few were relaxed in r²SCAN+rVV10 too. That stage found no clearly lower state that is counted.", "Each layer's mean position in its plane was held, since in a supercell one defect can make whole layers slide, as it couldn't in a large crystal.", "Only the nearest neighbours are listed, so longer bonds may be left out.", "Every value leaves out spin–orbit coupling, which in r²SCAN+rVV10 hardly changes the host's gap.", "The host was relaxed with its symmetry kept. On a coarser k-mesh that both codes took, VASP's gap with the supercell's PAW files differs from our DFT code's in HSE06 by −0.008 eV (−0.1%), and in DD-RSH-CAM by −0.008 eV (−0.1%).", "DD-RSH-CAM's share of exact exchange comes from the electronic permittivity in r²SCAN, and wasn't made self-consistent. Fitted to the screening in the random-phase approximation on r²SCAN's bands, its inverse range is 1.42 Å⁻¹.", "The search can still miss a lower structure. In 91 settled defects of a random sample, twelve further random starting structures at each charge that they held lowered the least energy at some Fermi level by over 0.1 eV in 11, in r²SCAN's first supercell. The median of those falls was 0.4 eV (17% of the gap), and the largest 1.9 eV. Counting unstable charges too, 27 of 424 states fell by over 0.1 eV. This record's values include no such further random structures.", "To scale any error here, 0.1 eV is 1.8% of this crystal's gap in HSE06. The tests and other runs of ours that the methods' notes cite mostly used earlier builds of the programs."], "on r²SCAN+rVV10": ["Aligned by the mean electrostatic potential, HSE06's valence-band top lies 0.55 eV below r²SCAN+rVV10's, and its conduction-band bottom 0.21 eV above r²SCAN+rVV10's, whose gap is 4.76 eV with the supercell's settings. Unless it is said below, a deep level stays put while those edges move, so its depth changes by that edge's shift.", "With r²SCAN+rVV10, VASP also relaxed the states that are stable or nearly so in a larger supercell, of 200 atoms whose images lie 12.5 Å apart, and corrected them likewise. That changed their energies by +0.06 eV at +1, −0.03 eV at 0 and −0.05 eV at −1. The results include those changes, while the structures and the relaxation that follows a capture are the first cell's. Any other charge takes the change of the nearest one that was repeated. Counting from the valence-band top, the first cell alone gave (+1/0) at 3.56 eV; (0/−1) at 5.33 eV.", "At a charge of +1, it has 3 N at 1.37 Å, where B had 3 N at 1.44 Å. At a charge of 0, with one unpaired electron and 63% of the atoms' spin on one C, it has 3 N at 1.40 Å, where B had 3 N at 1.44 Å. At a charge of −1, it has 3 N at 1.49 Å, where B had 3 N at 1.44 Å, and lies 0.5 Å off the site.", "Of that relaxation, 0.13 eV is the correction for the cell's size, mostly for the ions' polarisation beyond it. The motion and its forces are only those within the cell. That makes the band 0.57 eV wide at half its height in the cold, and 0.57 eV at 300 K. The two states' parabolas cross 7.1 eV up, which is the classical barrier to capture without light. Any error in HSE06's gap passes into these energies. Stiff modes rule the phonons' mean energy, so the Huang–Rhys factor is a lower bound. In our tests of an earlier version of this method in GaN, emission peaks were 0.15 to 0.9 eV too low, or 4 to 26% of its gap.", "N₂ is taken as no richer than at 1000 K and 1 bar, and all else is at 0 K. With the Fermi level less than 0.81 eV above the valence-band top its energy is below zero, so it would form until it had pushed the Fermi level back.", "The level (0/−1) lies inside r²SCAN's own conduction band, and would leave the gap if it moved with that edge to HSE06's. HSE06 often makes so wide a gap too narrow, by a few tenths of an eV or, in the widest, by over 2 eV, so levels may lie further from one edge or both than is given, and one just inside the true gap may be missed. The edges' error also passes into the formation energies of charged states, and of those with a shallow or localised carrier.", "The chemical potentials rest on energies at 0 K in r²SCAN+rVV10, by our DFT code, of the elements, the host and any competing phases, each relaxed within its symmetry and searched for lower magnetic states in small cells. Those phases were picked from lists of known and predicted crystals by earlier calculations and learned potentials' estimates, so one may have been missed. Unmeasured cells that seem to be only the host with a little of the guest weren't counted."], "on HSE06": ["Our DFT code then relaxed the perfect cell and three of the defect's structures in HSE06, on the same lattice but without dispersion forces. The perfect cell's atoms hardly moved. The valence-band top is the perfect cell's highest level, moved by HSE06's step from its k-point to the true top, and the gap of 5.5 eV is HSE06's by our DFT code.", "At each structure's end our DFT code searched for a lower electronic state, with the net spin free. The atoms were held in that search, so it can miss a state that is lower only once they have moved. For the states that count it found none more than 0.03 eV lower.", "With r²SCAN+rVV10, VASP also relaxed the states that are stable or nearly so in a larger supercell, of 200 atoms whose images lie 12.5 Å apart, and corrected them likewise. That changed their energies by +0.06 eV at +1, −0.03 eV at 0 and −0.05 eV at −1. HSE06 wasn't run in that cell, and its energies at those charges are given the same changes. Any other charge takes the change of the nearest one that was repeated.", "As the Fermi level rises through the gap, the defect's charge goes from +1 to 0, then −1. (+1/0) lies 3.51 eV above the valence-band top and 2.01 eV below the conduction-band bottom. (0/−1) lies 5.39 eV above the valence-band top and 0.12 eV below the conduction-band bottom.", "At a charge of +1, it has 3 N at 1.37 Å, where B had 3 N at 1.44 Å. At a charge of 0, with one unpaired electron and 44% of the atoms' spin on one C, it has 3 N at 1.40 Å, where B had 3 N at 1.44 Å. At a charge of −1, it has 3 N at 1.48 Å, where B had 3 N at 1.44 Å, and lies 0.5 Å off the site.", "The defect's own relaxation in HSE06 gained 0.01 eV at +1, 0.01 eV at 0 and 0.01 eV at −1.", "At a charge of 0 the defect can capture a hole from the valence-band top, which frees 3.51 eV. The atoms then move, by 0.4 amu^½ Å in mass-weighted distance, and give 0.43 eV to phonons, so the emission peaks at 3.08 eV. Of that relaxation, 0.14 eV is the correction for the cell's size, mostly for the ions' polarisation beyond it. The motion and its forces are only those within the cell. By the forces that set off that motion, the phonons' mean energy is 168 meV, and so the Huang–Rhys factor is 2.6. That makes the band 0.63 eV wide at half its height in the cold, and 0.63 eV at 300 K. The two states' parabolas cross 5.5 eV up, which is the classical barrier to capture without light. Any error in HSE06's gap passes into these energies. Stiff modes rule the phonons' mean energy, so the Huang–Rhys factor is a lower bound. This hybrid's light, as it's calculated here, wasn't checked against measurement.", "HSE06 often makes so wide a gap too narrow, by a few tenths of an eV or, in the widest, by over 2 eV, so levels may lie further from one edge or both than is given, and one just inside the true gap may be missed."], "on DD-RSH-CAM": ["Our DFT code then relaxed the perfect cell and three of the defect's structures in DD-RSH-CAM, on the same lattice but without dispersion forces. The perfect cell's atoms hardly moved. The valence-band top is the perfect cell's highest level, moved by DD-RSH-CAM's step from its k-point to the true top, and the gap of 6.7 eV is DD-RSH-CAM's by our DFT code. DD-RSH-CAM's share of exact exchange falls from 100% at short range to 26% at long range, which is the inverse of the crystal's electronic permittivity, and is half way between at 0.3 Å.", "At each structure's end our DFT code searched for a lower electronic state, with the net spin free. The atoms were held in that search, so it can miss a state that is lower only once they have moved. For the states that count it found none more than 0.03 eV lower.", "With r²SCAN+rVV10, VASP also relaxed the states that are stable or nearly so in a larger supercell, of 200 atoms whose images lie 12.5 Å apart, and corrected them likewise. That changed their energies by +0.06 eV at +1, −0.03 eV at 0 and −0.05 eV at −1. DD-RSH-CAM wasn't run in that cell, and its energies at those charges are given the same changes. Any other charge takes the change of the nearest one that was repeated.", "As the Fermi level rises through the gap, the defect's charge goes from +1 to 0, then −1. (+1/0) lies 4.25 eV above the valence-band top and 2.48 eV below the conduction-band bottom. (0/−1) lies 6.19 eV above the valence-band top and 0.54 eV below the conduction-band bottom.", "That puts (+1/0) 2.05 eV and (0/−1) 0.21 eV below HSE06's conduction-band bottom.", "At a charge of +1, it has 3 N at 1.36 Å, where B had 3 N at 1.44 Å. At a charge of 0, with one unpaired electron and 47% of the atoms' spin on one C, it has 3 N at 1.40 Å, where B had 3 N at 1.44 Å. At a charge of −1, it has 3 N at 1.48 Å, where B had 3 N at 1.44 Å, and lies 0.5 Å off the site.", "The defect's own relaxation in DD-RSH-CAM gained 0.02 eV at +1, 0.01 eV at 0 and 0.01 eV at −1.", "At a charge of 0 the defect can capture a hole from the valence-band top, which frees 4.25 eV. The atoms then move, by 0.4 amu^½ Å in mass-weighted distance, and give 0.48 eV to phonons, so the emission peaks at 3.77 eV. Of that relaxation, 0.14 eV is the correction for the cell's size, mostly for the ions' polarisation beyond it. The motion and its forces are only those within the cell. By the forces that set off that motion, the phonons' mean energy is 168 meV, and so the Huang–Rhys factor is 2.9. That makes the band 0.67 eV wide at half its height in the cold, and 0.67 eV at 300 K. The two states' parabolas cross 7.3 eV up, which is the classical barrier to capture without light. Any error in DD-RSH-CAM's gap passes into these energies. Stiff modes rule the phonons' mean energy, so the Huang–Rhys factor is a lower bound. This hybrid's light, as it's calculated here, wasn't checked against measurement."]}, "run_times": ["HSE06 single point, with a search for lower states, in our DFT code (96 atoms): 127 s on 8 vCPUs (AMD EPYC).", "HSE06 relaxation, with a search for lower states, in our DFT code (96 atoms): 59 s on 8 vCPUs (AMD EPYC).", "HSE06 band edges of the host in our DFT code (4 atoms): 4 s on 16 vCPUs (AMD EPYC).", "HSE06 relaxation, with a search for lower states, in our DFT code, 3 runs (96 atoms): 12 to 20 s each on one H200.", "DD-RSH-CAM single point, with a search for lower states, in our DFT code (96 atoms): 214 s on 8 vCPUs (AMD EPYC).", "DD-RSH-CAM relaxation, with a search for lower states, in our DFT code (96 atoms): 92 s on 8 vCPUs (AMD EPYC).", "DD-RSH-CAM band edges of the host in our DFT code (4 atoms): 5 s on 16 vCPUs (AMD EPYC).", "DD-RSH-CAM relaxation, with a search for lower states, in our DFT code, 2 runs (96 atoms): 19 to 28 s each on one H200.", "DD-RSH-CAM relaxation, with a search for lower states, in our DFT code (96 atoms): 26 s on one H100.", "HSE06 single point, with a search for lower states, in our DFT code (96 atoms): 10 s on one H100.", "DD-RSH-CAM single point, with a search for lower states, in our DFT code (96 atoms): 14 s on one H100.", "HSE06 single point of a reference in our DFT code, 2 runs (4 to 12 atoms): 19 to 26 s each on 8 vCPUs (AMD EPYC).", "r²SCAN+rVV10 single point, with a search for lower states, in our DFT code, 4 runs (96 atoms): 32 to 84 s each on 8 vCPUs (AMD EPYC).", "r²SCAN+rVV10 single point of a reference in our DFT code, 2 runs (4 to 12 atoms): 5 to 7 s each on 8 vCPUs (AMD EPYC).", "G₀W₀ of the host in our DFT code (4 atoms): 4 s on 32 vCPUs (AMD EPYC).", "G₀W₀ of a doped supercell in our DFT code, 2 runs (96 atoms): 56 to 58 s each on 16 vCPUs (AMD EPYC)."]}